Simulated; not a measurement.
{"formula": "WGe2", "space_group": "I4/mmm", "property": "dilute substitutional solute", "of": {"solute": "B", "on_the_site_of": "Ge"}, "method": {"name": "r²SCAN supercell, relaxed in a fixed cell and corrected for its strain", "program": "dft", "known_error": "In pure non-magnetic metals, plain r²SCAN missed 22 measured heats of solution by 0.13 eV on average and up to 0.5, 32 changes of volume by 0.6 Å³ and up to 3.8, with transition metals' the worst, and 18 bindings with a vacancy by 0.07 eV and up to 0.2, and all three heats at saturation were 0.3 to 0.7 eV too high; no compound was checked."}, "notes": ["One atom of B took the place of one of Ge in a supercell of 48 atoms that repeats every 9.4 Å, and the atoms were relaxed in the fixed cell.", "The values leave out spin–orbit coupling.", "The remaining notes are on the crystal's structure and ground state.", "The measured crystal that matches it was made under high pressure, and may be only metastable at normal pressure.", "A real form can lie above another if it is made at high pressure or temperature. DFT can also misrank two forms, as r²SCAN puts rutile above anatase, and hcp Co above bcc."], "caution": "The crystal's structure or ground state is in some doubt; see the notes after the results.", "structure": {"cell": {"a": 3.323, "c": 8.179}, "sites": [["W", "2a", 0, 0, 0], ["Ge", "4e", 0, 0, 0.3377]], "relaxed_in": "r²SCAN", "starting_structure": "a calculated one from the Materials Project"}, "values": {"replaces": "Ge", "heat_of_solution_from_its_element_eV": 1.12, "chemical_potential_of_the_replaced_atom_for_that_heat_from_its_element_eV": 0.0, "heat_of_solution_at_saturation_eV": 1.91, "change_of_volume_Å3_per_solute_atom": -5.6}, "ground_state": {"method": "r²SCAN", "program": "dft", "energy_above_hull_meV_per_atom": 127, "magnetic_order": "none"}, "notes_on_the_results": {"notes": ["Its heat of solution on Ge is 1.12 eV, counted from α-rhombohedral B (space group R-3m). By these energies the host lies above a mixture of other phases, and so can't grow in equilibrium. The conditions that those would set stand in for its growth, with a chemical potential, counted from the element at 0 K, of 0.00 eV for Ge. At saturation the heat on Ge is 1.91 eV, with chemical potentials, counted from the elements at 0 K, of −0.80 eV for B and 0.00 eV for Ge, in equilibrium with elemental Ge, elemental W and solid W₂B from the Materials Project. The higher the heat at saturation, the less dissolves there. The other elements' sites weren't calculated, and may be cheaper. The host lies 127 meV per atom above its competing phases of other formulas, and is taken as level with them for the chemical potentials, which is a convention: setting them by the host and some of those phases could move a heat by many times that much.", "Relaxing moves the nearest atoms: 5 Ge by between 0.13 Å inwards and 0.06 Å outwards; 5 W by between 0.06 Å inwards and 0.07 Å outwards. The B ends 0.52 Å off the site, and as nearest neighbours has 1 Ge at 2.19 Å and 4 W at 2.42 Å. By the cell's stress and the host's bulk modulus, each atom of B would shrink the crystal by 5.6 Å³, or 37% of a mean atom's volume. For the fixed cell's strain, 0.02 eV has been taken off its energy there. This state has no moments, and no run started with one on the solute.", "No site between the atoms was calculated, and B usually prefers one in a metal. The cell was relaxed again after the B had been pushed 0.3 Å off its place, so that no symmetry could hold it. That gained no more than 0.02 eV. A lower form may still have been missed. Zero-point motion and the entropy of vibrations are left out.", "The remaining notes are on the crystal's structure and ground state.", "Another structure of this formula, one from the Materials Project in space group Pnma, lies 58 meV per atom below the crystal."]}, "run_times": {"this_property": ["Choice of a supercell: 2 s on 16 vCPUs (AMD EPYC).", "r²SCAN single point (3 atoms, 3,200 k-points): 13 s on 4 vCPUs (AMD EPYC).", "r²SCAN single point, 2 runs (3 atoms, 3,200 k-points): 13 s each on 4 vCPUs (Intel Xeon).", "r²SCAN single point, 2 runs (48 atoms): 57 s (3×3×3 k-mesh, spin-polarised) and 82 s (200 k-points) on 16 vCPUs (Intel Xeon).", "r²SCAN relaxation in a fixed cell, 3 runs (48 atoms, 3×3×3 k-mesh): from 38 s (4 steps) to 1.9 min (6 steps) on 16 vCPUs (Intel Xeon), summing to 3.4 min.", "Together these used 94 vCPU-minutes.", "Its runs, timed or not, include those on the perfect crystal, but not any shared ones behind its elements' energies and its competing phases."]}}